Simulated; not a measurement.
{"step": "PO* → O* + P*", "face": "CoSi₂(111)", "about": "Part of a survey of atoms and small clusters of C, B, Si and P, some with N or O, which a precursor or co-reactant might leave in the thermal atomic layer deposition of CoSi2 on itself. The slab was cut from the crystal at rev-vdW-DF2's lattice (a = 5.349 Å), and is 10.7 Å thick, with its lowest 50% of atoms held and Si outermost. In rev-vdW-DF2 it had the lowest surface energy of 18 endings of 9 low-index faces that aren't polar, each in its smallest cell, at chemical potentials midway between those of the film's equilibria with its two neighbouring solids. In rev-vdW-DF2's tests of this slab with Cl, CO and an adatom, a finer k-mesh than the energies' moved an energy of adsorption by up to 0.02 eV (1.6%), a wider cell (where the site was the same) by 0.01 eV (1.2%), and more held layers by 0.09 eV (7.5%), where the percentages are of those energies' mean size.", "method": "Plane-wave PAW DFT in our DFT code. rev-vdW-DF2 made the structures and vibrations, from starts that learned potentials proposed, and r²SCAN+rVV10, optB88-vdW and RPBE are single points on those structures. optB88-vdW is close kin to rev-vdW-DF2, so their agreement shows little, and RPBE has no dispersion, so it binds large fragments too weakly. A star marks what is adsorbed. Each fragment is alone in its cell on a clean face, where a film that grows is crowded and rough. Energies are electronic, with no zero-point energy unless they say so. The slab is Co36Si72, with its lowest 54 atoms held, in a cell of 1.12 nm² by 25 Å, with a dipole correction. Its k-mesh is 2×2 shifted for structures and 3×3 shifted for energies, which are extrapolated from a Gaussian smearing of 0.2 eV. Each energy had a search for lower electronic states. rev-vdW-DF2's also tested for a magnet, and the other methods have spin only where it found one. Wavenumbers are with the slab held still, so by the reduced mass the stretch of a bond to one of its atoms is too low, by up to about half where that atom is much the lighter. Reactants and products are each at their lowest found, and apart, from runs that aren't among those timed here. Atoms count as bonded within 1.22 times the sum of their covalent radii plus 0.1 Å, and hollows of different stacking aren't told apart.", "search": "The learned potential PET-MAD began 18 scans and 40 guesses with the bonds half made, and refined the lowest, which it also tried at 24 other places. Another learned potential climbed from 32 copies of the lowest tops. DFT tried 2 of the lowest paths, and a lower one may exist. Moves between sites and conformers are taken to be faster than the step. One calculator jumped between all these structures, which is the likely cause of any warning on its trajectory's energy.", "known_errors": ["Against 15 barriers of small molecules on Ru, Rh, Ir and NiAl, derived from measurements (three are those of functionals that match molecular beams, one of them RPBE), the mean absolute error was 0.41 eV (46% of the mean size) in rev-vdW-DF2, 0.50 (55%) in r²SCAN+rVV10, 0.35 (39%) in optB88-vdW and 0.16 (18%) in RPBE. On average rev-vdW-DF2 put the 7 from the gas 0.56 eV (77%) too low, the 5 splittings on the surface 0.29 eV (31%) too low and the 3 recombinations 0.28 eV (22%) too high. In rev-vdW-DF2, 29 differences between them of over 0.2 eV (0.87 on average) were 58% off, and 86% had the right sign. So rev-vdW-DF2 missed our pass mark (0.2 eV and 25%, with differences under 50% off and 85% right in sign). RPBE met it. Trends between faces are barely tested. No measured case had a halogen, a precursor or a large ligand, or was on Mo or a silicide.", "No measured case had B, Si, P, a bare cluster or a C–C scission, and the error in an energy of formation grows with each atom.", "A random 162 steps were searched again on PET-MAD alone, about three times as hard and from another seed. In rev-vdW-DF2 its top was over 0.1 eV lower (about 14% of a typical barrier) in 24, and that much higher in 11. Only 10 of the lower ones were converged saddles that lead to the products, and those were at most 0.5 eV lower.", "As a test of the program alone, VASP made r²SCAN+rVV10 single points on the same structures for 1099 steps of smaller fragments without spin. Its barriers differed from our DFT code's by a mean 0.004 eV (0.6% of their mean size), and by at most 0.03."], "outcome": "The top is a saddle that was converged on DFT's forces, with a negative curvature along its mode. DFT relaxations from its two sides gave the structures before and after it. Those could stop at 0.05 eV/Å, so either may be a shelf and no true minimum.", "top_above_the_reactants_eV": {"rev-vdW-DF2": 0.86, "r²SCAN+rVV10": 0.91, "optB88-vdW": 0.85, "RPBE": 0.91, "range": "0.06 eV, 7% of their mean size (0.06 eV without RPBE)"}, "reaction_energy_eV": {"rev-vdW-DF2": 0.48, "r²SCAN+rVV10": 0.53, "optB88-vdW": 0.42, "RPBE": 0.45, "range": "0.11 eV, 23% of their mean size (0.11 eV without RPBE)", "signs": "agree"}, "rates": {"about": "By transition-state theory, at kT/h over the highest in free energy of the top and the two sides, with no tunnelling, diffusion or count of equivalent paths. Where two fragments meet, a constant is per site, and is to be multiplied by both coverages. The adsorbate's atoms vibrate harmonically on a rigid slab, with imaginary modes and those under 50 cm⁻¹ raised to that, which understates the entropy of what is loosely bound.", "°C": [200, 300, 400], "forward": {"rev-vdW-DF2_zero_point_change_to_the_top_eV": -0.02, "rev-vdW-DF2_prefactor_over_the_top_at_300_°C_per_s": "5.7e+12", "log10_rate_constant_per_s": {"rev-vdW-DF2": [3.8, 5.4, 6.5], "r²SCAN+rVV10": [3.3, 5.0, 6.2], "optB88-vdW": [3.9, 5.5, 6.6], "RPBE": [3.3, 5.0, 6.2], "range": [0.6, 0.5, 0.4], "range_without_RPBE": [0.6, 0.5, 0.4]}}, "backward": {"rev-vdW-DF2_zero_point_change_to_the_top_eV": -0.02, "rev-vdW-DF2_prefactor_over_the_top_at_300_°C_per_s": "5.1e+12", "log10_rate_constant_per_s": {"rev-vdW-DF2": [8.7, 9.4, 9.9], "r²SCAN+rVV10": [8.8, 9.5, 10.0], "optB88-vdW": [8.2, 9.0, 9.6], "RPBE": [8.0, 8.8, 9.4], "range": [0.8, 0.7, 0.6], "range_without_RPBE": [0.6, 0.5, 0.4]}}}, "in_rev-vdW-DF2": {"apart": {"PO*": "O to 1 Si; P to 1 Co and 3 Si", "O*": "O to 1 Co and 1 Si", "P*": "P to 1 Co and 3 Si"}, "along_the_path": {"before": {"eV_against_the_top_on_the_structures_mesh": -0.88, "parting_O1–P2_Å": 1.67, "bonded": "O to 1 Si; P to 1 Co and 3 Si"}, "top": {"eV_against_the_top_on_the_structures_mesh": 0.0, "parting_O1–P2_Å": 2.39, "bonded": "O to 1 Co and 1 Si; P to 1 Co and 2 Si"}, "after": {"eV_against_the_top_on_the_structures_mesh": -0.42, "parting_O1–P2_Å": 3.19, "bonded": "O to 1 Co and 1 Si; P to 1 Co and 3 Si"}}, "at_the_top": {"bonds_to_the_slab_Å": {"O1–Si(s)": [1.65], "O1–Co(s)": [2.03], "P2–Co(s)": [2.2], "P2–Si(s)": [2.27, 2.59]}, "bader_charge_e": -1.55, "bader_charges_e": {"O1": -1.27, "P2": -0.28}, "work_function_eV": {"clean": 5.15, "with_it": 5.24}, "d_band_centre_of_the_bonded_atoms_when_clean_eV": -1.26, "largest_move_of_a_slab_atom_Å": 0.16, "wavenumbers_cm-1": "114i 157 205 283 339 668", "structure_Å": "O1 0.00 0.00 1.18; P2 2.23 0.80 1.48; Co(s) -1.05 0.38 -0.53; Si(s) 0.86 -0.89 0.08; Co(s) 2.70 0.25 -0.59; Si(s) 2.69 2.56 0.12"}}, "run_times": ["a search for a fragment's poses with the learned potential PET-MAD (110 atoms): 218 s on 16 vCPUs (Intel Xeon).", "a search for a step's saddles with the learned potential PET-MAD (110 atoms): 805 s on 16 vCPUs (Intel Xeon).", "rev-vdW-DF2 search for a saddle and its ends in our DFT code, with the learned potential PET-MAD choosing the steps (110 atoms): 707 s on 16 vCPUs (AMD EPYC).", "rev-vdW-DF2 relaxation of a slab in our DFT code (108 atoms): 32 s on 16 vCPUs (AMD EPYC).", "rev-vdW-DF2 single point on a slab in our DFT code, with a search for lower electronic states, 3 runs (108 to 110 atoms): 21 to 366 s each on 16 vCPUs (AMD EPYC, Intel Xeon).", "r²SCAN+rVV10 single point on a slab in our DFT code, with a search for lower electronic states, 2 runs (108 to 110 atoms): 135 to 294 s each on 16 vCPUs (AMD EPYC).", "optB88-vdW single point on a slab in our DFT code, with a search for lower electronic states, 2 runs (108 to 110 atoms): 38 to 53 s each on 16 vCPUs (AMD EPYC).", "RPBE single point on a slab in our DFT code, with a search for lower electronic states, 2 runs (108 to 110 atoms): 31 to 42 s each on 16 vCPUs (AMD EPYC).", "searches for saddles and their ends with a learned potential, and not DFT (110 atoms): 19 s on one shared H100.", "rev-vdW-DF2 force constants of an adsorbate by finite differences in our DFT code (110 atoms): 172 s on 16 vCPUs (AMD EPYC)."]}